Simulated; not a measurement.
{"material": "amorphous Si₁O₀.₄₄N₁.₀₄ on InAlAs₂", "family": "amorphous insulators on silicon, germanium and other cubic channels", "design": {"channel": "InAlAs2", "host": "Si", "guest": null, "share": 0.2, "nitrogen": 0.7}, "what": "one periodic stack of amorphous Si₁O₀.₄₄N₁.₀₄ and InAlAs₂(001), with two interfaces", "formula": "Al24In24As40N82O35Si73", "method": "A stack is periodic, with two abrupt interfaces on InAlAs₂(001), and has no native oxide, interlayer, hydrogen or fixed charge. Both of the channel's faces end in Al and In. The insulator has just enough extra anions to take the electrons of the faces' cut bonds. The channel is an unstrained, ordered cell of eight atoms, and not a random alloy. The insulator was melted and quenched between the faces by the learned potential PET-MAD, with every mass set to 25 u, under restraints that keep the channel whole, its back bonds free of anions, the anions apart and the film unpolarised. Then r²SCAN relaxed it for up to about eight steps at one k-point, with the channel's inner planes held, and lined up the two sides by the potentials at their atoms. The insulator's edges are medians over 5 cells of the glass alone, which PET-MAD quenched and r²SCAN relaxed. They are from PBE0 with 1/ε∞ of exact exchange, in one snapshot of PET-MAD's zero-point and 300 K vibrations. The channel's edges are HSE06's at r²SCAN's lattice, with the valence edge raised as spin–orbit coupling raises r²SCAN's. The code is our DFT code, but for the channel's lattice and spin–orbit shift and the glass's ε∞, which are VASP's.", "check_against_measurements": {"summary": "This method failed its check, against internal photoemission from one group on 12 channels and photoemission from seven groups on silicon. Between channels, a change in the insulator's conduction edge over the channel's valence edge was 0.68 eV off (root mean square), where 0.5 was allowed and predicting no change gives 0.70. A change of insulator was 0.69 eV off for electrons, against 0.64, and 0.87 for holes, against 0.92. Without silica, both were about twice as far off as predicting no change. Against internal photoemission, the conduction edges of insulators other than silica lay 0.5 eV too low on silicon, on average, and 0.5 eV too high on germanium. Barriers for holes were 0.7 eV too high on average, and Al₂O₃'s and HfO₂'s on silicon 0.9 to 2.3 eV too high. Nine of the alloy channels weren't compared, SiGe among them. The channel's gap, which the barrier for electrons subtracts, is unchecked, as are the density, the permittivity and the bonds.", "properties": {}}, "caveats": ["The potential feels no long-range field, and it sets where the ions near the interface end up, and so the interface's dipole. Melting eight pairs again in r²SCAN moved their mean barriers by up to 0.7 eV, and the standard errors leave that out.", "A stack has a gap if r²SCAN gives it over 0.3 eV at its one k-point. The others are averaged in, and the mean is unsound if they are the majority.", "By our own rule, a cell is partly crystallised if its cations' strongest Bragg peak is over half a perfect crystal's. Glassy ones have 0.15 to 0.4 of it, and some lie between.", "The hybrid's gaps of these glasses can miss those of real films by about 2 eV either way. Silica's is 9.9 eV against a measured 8.9 (Afanas'ev and Stesmans, 2000)."], "this_stack": {"electron_barrier_ev": 1.939, "hole_barrier_ev": 2.489, "r2scan_gap_at_one_k_point_ev": 1.177}, "mean_of_all_stacks": {"electron_barrier_ev": 2.588, "hole_barrier_ev": 1.84, "percent_with_a_gap": 50.0}, "partly_crystallised": false, "strongest_bragg_peak_of_the_cations": 0.129, "mean_atom_of_the_channel_faces": {"bonds_to_insulator_anions": 2.062, "bonds_to_insulator_cations": 0.5, "bonds_along_the_face": 0.125, "share_with_under_four_bonds": 0.062}, "largest_force_left_ev_angstrom": 0.117, "quench_ps": 13.8, "structure_from_learned_potential": {"lattice_angstrom": [[11.771, 0.0, 0.0], [0.0, 11.771, 0.0], [0.0, 0.0, 33.729]], "sites_fractional": [["Al", 0.0577, 0.9854, 0.4452], ["In", 0.2381, 0.2604, 0.4228], ["Al", 0.9192, 0.6228, 0.4631], ["In", 0.2632, 0.7135, 0.4194], ["Al", 0.4744, 0.019, 0.4385], ["In", 0.7223, 0.1691, 0.4331], ["Al", 0.513, 0.4729, 0.4446], ["In", 0.7727, 0.8208, 0.4368], ["As", 0.0877, 0.3939, 0.3961], ["As", 0.3868, 0.134, 0.3856], ["As", 0.1245, 0.862, 0.3892], ["As", 0.4096, 0.5855, 0.3881], ["As", 0.6247, 0.3532, 0.3978], ["As", 0.9028, 0.1035, 0.3945], ["As", 0.5942, 0.8821, 0.3952], ["As", 0.8762, 0.6561, 0.3939], ["Al", 0.9972, 0.2507, 0.3512], ["In", 0.2519, 0.0005, 0.3473], ["Al", 0.0006, 0.7512, 0.3472], ["In", 0.239, 0.4853, 0.3487], ["Al", 0.5057, 0.2553, 0.3474], ["In", 0.7484, 0.9979, 0.3495], ["Al", 0.5015, 0.7432, 0.3494], ["In", 0.7502, 0.4993, 0.3533], ["As", 0.1142, 0.125, 0.3054], ["As", 0.3858, 0.375, 0.3054], ["As", 0.1142, 0.625, 0.3054], ["As", 0.3858, 0.875, 0.3054], ["As", 0.6142, 0.125, 0.3054], ["As", 0.8858, 0.375, 0.3054], ["As", 0.6142, 0.625, 0.3054], ["As", 0.8858, 0.875, 0.3054], ["Al", 0.0, 0.0, 0.2617], ["In", 0.25, 0.25, 0.2617], ["Al", 0.0, 0.5, 0.2617], ["In", 0.25, 0.75, 0.2617], ["Al", 0.5, 0.0, 0.2617], ["In", 0.75, 0.25, 0.2617], ["Al", 0.5, 0.5, 0.2617], ["In", 0.75, 0.75, 0.2617], ["As", 0.1142, 0.375, 0.2181], ["As", 0.3858, 0.125, 0.2181], ["As", 0.1142, 0.875, 0.2181], ["As", 0.3858, 0.625, 0.2181], ["As", 0.6142, 0.375, 0.2181], ["As", 0.8858, 0.125, 0.2181], ["As", 0.6142, 0.875, 0.2181], ["As", 0.8858, 0.625, 0.2181], ["Al", 0.0, 0.25, 0.1745], ["In", 0.25, 0.0, 0.1745], ["Al", 0.0, 0.75, 0.1745], ["In", 0.25, 0.5, 0.1745], ["Al", 0.5, 0.25, 0.1745], ["In", 0.75, 0.0, 0.1745], ["Al", 0.5, 0.75, 0.1745], ["In", 0.75, 0.5, 0.1745], ["As", 0.1142, 0.125, 0.1309], ["As", 0.3858, 0.375, 0.1309], ["As", 0.1142, 0.625, 0.1309], ["As", 0.3858, 0.875, 0.1309], ["As", 0.6142, 0.125, 0.1309], ["As", 0.8858, 0.375, 0.1309], ["As", 0.6142, 0.625, 0.1309], ["As", 0.8858, 0.875, 0.1309], ["Al", 0.0014, 0.0055, 0.0862], ["In", 0.2577, 0.2421, 0.0846], ["Al", 0.9969, 0.5052, 0.0871], ["In", 0.2531, 0.7459, 0.086], ["Al", 0.4992, 0.003, 0.0862], ["In", 0.752, 0.2491, 0.0873], ["Al", 0.491, 0.5068, 0.0881], ["In", 0.7531, 0.7496, 0.0891], ["As", 0.1195, 0.384, 0.0469], ["As", 0.4016, 0.1302, 0.038], ["As", 0.1179, 0.8772, 0.0427], ["As", 0.3904, 0.6289, 0.0397], ["As", 0.6125, 0.3846, 0.0483], ["As", 0.8917, 0.1356, 0.0422], ["As", 0.6194, 0.8737, 0.0485], ["As", 0.8917, 0.6394, 0.0423], ["Al", 0.9839, 0.2934, 0.0033], ["In", 0.2881, 0.9604, 0.0036], ["Al", 0.9835, 0.7873, 0.9962], ["In", 0.2623, 0.4845, 0.9989], ["Al", 0.5129, 0.2957, 0.9934], ["In", 0.7644, 0.9871, 0.0059], ["Al", 0.5207, 0.757, 0.9979], ["In", 0.7181, 0.5392, 0.0091], ["N", 0.8535, 0.7516, 0.8263], ["Si", 0.4166, 0.9329, 0.9365], ["N", 0.9544, 0.327, 0.7298], ["Si", 0.9743, 0.7495, 0.5852], ["O", 0.1976, 0.3172, 0.649], ["N", 0.82, 0.4757, 0.7557], ["N", 0.672, 0.6192, 0.6295], ["Si", 0.0313, 0.8224, 0.4973], ["N", 0.0495, 0.0757, 0.7424], ["Si", 0.959, 0.4113, 0.5714], ["O", 0.9559, 0.0654, 0.6046], ["Si", 0.858, 0.4369, 0.9466], ["N", 0.7947, 0.7592, 0.7529], ["N", 0.8837, 0.9035, 0.8873], ["N", 0.3282, 0.4565, 0.6948], ["Si", 0.1146, 0.5752, 0.7952], ["O", 0.0598, 0.6461, 0.5751], ["N", 0.8702, 0.8776, 0.9775], ["N", 0.4248, 0.426, 0.4881], ["N", 0.0062, 0.8065, 0.6298], ["O", 0.7426, 0.3262, 0.6206], ["Si", 0.0957, 0.5999, 0.5307], ["N", 0.3225, 0.2208, 0.4767], ["N", 0.4728, 0.7238, 0.8264], ["N", 0.2118, 0.6678, 0.8142], ["Si", 0.9496, 0.2497, 0.9112], ["N", 0.0184, 0.1825, 0.6681], ["N", 0.3035, 0.0661, 0.8674], ["N", 0.6001, 0.0648, 0.4643], ["Si", 0.6735, 0.7733, 0.6405], ["Si", 0.7159, 0.7479, 0.7105], ["N", 0.4039, 0.2577, 0.6831], ["Si", 0.2811, 0.5613, 0.7273], ["O", 0.4186, 0.3898, 0.8958], ["Si", 0.062, 0.0687, 0.5722], ["Si", 0.7894, 0.8029, 0.8687], ["N", 0.3668, 0.28, 0.5558], ["Si", 0.4737, 0.3355, 0.586], ["N", 0.1427, 0.8964, 0.4825], ["Si", 0.0633, 0.6724, 0.7197], ["Si", 0.0473, 0.2141, 0.718], ["O", 0.1387, 0.3021, 0.8046], ["O", 0.954, 0.2774, 0.4791], ["O", 0.6535, 0.0364, 0.9641], ["Si", 0.9123, 0.0909, 0.649], ["O", 0.8878, 0.9481, 0.7732], ["Si", 0.8296, 0.7826, 0.5334], ["N", 0.6089, 0.8241, 0.685], ["Si", 0.6806, 0.3534, 0.9198], ["N", 0.5149, 0.9945, 0.8329], ["Si", 0.4133, 0.291, 0.5056], ["N", 0.0512, 0.3151, 0.8814], ["N", 0.8073, 0.457, 0.6756], ["O", 0.8575, 0.4983, 0.5967], ["Si", 0.9102, 0.4716, 0.7126], ["N", 0.6021, 0.6197, 0.8841], ["Si", 0.7593, 0.7011, 0.7959], ["O", 0.7072, 0.5601, 0.5468], ["N", 0.7615, 0.9109, 0.5324], ["Si", 0.4983, 0.1412, 0.6862], ["N", 0.4516, 0.0793, 0.9339], ["Si", 0.0372, 0.35, 0.8334], ["Si", 0.3164, 0.1124, 0.9161], ["Si", 0.011, 0.003, 0.7861], ["Si", 0.6743, 0.2221, 0.6417], ["N", 0.6592, 0.6034, 0.7986], ["N", 0.7911, 0.725, 0.9125], ["O", 0.9223, 0.1209, 0.8993], ["N", 0.3491, 0.9853, 0.4686], ["N", 0.3291, 0.7394, 0.475], ["N", 0.9686, 0.8325, 0.5426], ["Si", 0.5565, 0.6038, 0.8392], ["N", 0.601, 0.546, 0.4822], ["O", 0.6189, 0.6743, 0.9686], ["Si", 0.9287, 0.3996, 0.5011], ["N", 0.5816, 0.4166, 0.7531], ["Si", 0.42, 0.2306, 0.7863], ["Si", 0.4083, 0.0938, 0.8352], ["N", 0.0695, 0.8688, 0.7891], ["O", 0.4871, 0.0293, 0.7165], ["N", 0.3553, 0.3529, 0.7734], ["O", 0.2419, 0.7824, 0.6347], ["N", 0.8263, 0.3246, 0.9163], ["Si", 0.4971, 0.3616, 0.8583], ["Si", 0.0873, 0.2578, 0.6303], ["O", 0.0093, 0.75, 0.9457], ["Si", 0.3347, 0.6974, 0.5235], ["Si", 0.5017, 0.9252, 0.6835], ["N", 0.844, 0.4941, 0.4798], ["Si", 0.731, 0.5711, 0.4988], ["N", 0.8334, 0.7148, 0.5783], ["N", 0.2115, 0.4449, 0.9371], ["N", 0.5173, 0.0359, 0.6475], ["O", 0.414, 0.4081, 0.6213], ["N", 0.9849, 0.3567, 0.6174], ["Si", 0.2596, 0.8058, 0.683], ["Si", 0.8008, 0.1939, 0.8108], ["O", 0.1479, 0.1062, 0.4518], ["Si", 0.499, 0.0865, 0.5997], ["N", 0.2124, 0.6885, 0.7117], ["N", 0.9708, 0.0831, 0.5305], ["N", 0.6674, 0.6094, 0.7139], ["N", 0.5846, 0.0468, 0.5563], ["N", 0.4003, 0.3832, 0.9778], ["Si", 0.8926, 0.8193, 0.9325], ["Si", 0.1368, 0.8745, 0.6305], ["O", 0.0246, 0.6611, 0.7694], ["O", 0.5358, 0.4302, 0.5582], ["N", 0.3584, 0.0637, 0.5888], ["N", 0.0309, 0.2679, 0.9527], ["N", 0.1801, 0.4952, 0.759], ["Si", 0.6594, 0.9307, 0.5662], ["N", 0.0326, 0.4664, 0.532], ["O", 0.232, 0.6074, 0.5328], ["N", 0.4128, 0.8645, 0.8907], ["Si", 0.8613, 0.3418, 0.7675], ["O", 0.5465, 0.2367, 0.5117], ["O", 0.1875, 0.8642, 0.8574], ["N", 0.7209, 0.4931, 0.9424], ["N", 0.2258, 0.0749, 0.5319], ["Si", 0.8972, 0.2043, 0.5176], ["N", 0.7946, 0.706, 0.4914], ["N", 0.4862, 0.4781, 0.8266], ["O", 0.3093, 0.8324, 0.7891], ["Si", 0.9023, 0.0299, 0.8647], ["N", 0.9964, 0.8104, 0.7167], ["N", 0.626, 0.2231, 0.691], ["Si", 0.2758, 0.9622, 0.5634], ["N", 0.0434, 0.6749, 0.4903], ["Si", 0.504, 0.5103, 0.5196], ["Si", 0.9207, 0.8319, 0.6704], ["N", 0.6056, 0.2629, 0.9495], ["N", 0.7457, 0.2464, 0.7685], ["N", 0.7764, 0.1289, 0.5041], ["Si", 0.9332, 0.813, 0.7706], ["Si", 0.4427, 0.4003, 0.668], ["O", 0.0414, 0.4885, 0.8236], ["O", 0.5256, 0.2008, 0.7579], ["N", 0.8761, 0.3261, 0.5435], ["Si", 0.2096, 0.3545, 0.7675], ["O", 0.4471, 0.628, 0.537], ["Si", 0.6199, 0.1194, 0.5102], ["O", 0.3882, 0.8451, 0.6896], ["N", 0.4245, 0.8587, 0.9777], ["O", 0.6413, 0.1041, 0.8909], ["Si", 0.2698, 0.3162, 0.6898], ["Si", 0.8609, 0.0006, 0.5102], ["N", 0.7776, 0.0756, 0.8357], ["Si", 0.5093, 0.85, 0.8521], ["Si", 0.0481, 0.9605, 0.7076], ["Si", 0.4525, 0.4636, 0.7772], ["N", 0.4652, 0.2345, 0.8353], ["N", 0.9277, 0.9761, 0.6785], ["N", 0.7996, 0.7627, 0.6683], ["Si", 0.14, 0.3242, 0.9245], ["N", 0.9221, 0.9153, 0.4715], ["N", 0.0023, 0.5657, 0.6974], ["Si", 0.2853, 0.8706, 0.4884], ["N", 0.6322, 0.8462, 0.6018], ["N", 0.317, 0.8419, 0.5395], ["O", 0.9993, 0.0591, 0.8301], ["Si", 0.3553, 0.699, 0.7969], ["N", 0.6578, 0.8688, 0.8606], ["N", 0.1469, 0.9526, 0.5884], ["Si", 0.5913, 0.1221, 0.9357], ["N", 0.3914, 0.5931, 0.7612], ["N", 0.9068, 0.2932, 0.8142], ["O", 0.7786, 0.1273, 0.6433], ["N", 0.5532, 0.2237, 0.6085], ["Si", 0.8521, 0.3986, 0.6336], ["N", 0.265, 0.9776, 0.9333], ["N", 0.2628, 0.2403, 0.9245], ["Si", 0.6778, 0.5329, 0.6711], ["Si", 0.2747, 0.1729, 0.5677], ["Si", 0.3375, 0.3678, 0.9338], ["Si", 0.7557, 0.5994, 0.5889], ["Si", 0.6471, 0.016, 0.8541], ["Si", 0.6807, 0.5242, 0.7555], ["Si", 0.2589, 0.0942, 0.4827], ["N", 0.1637, 0.9234, 0.6795], ["Si", 0.2789, 0.9293, 0.8839], ["O", 0.3477, 0.1147, 0.791], ["Si", 0.1848, 0.8135, 0.8121], ["O", 0.5705, 0.4464, 0.6711], ["N", 0.1817, 0.2717, 0.7262], ["O", 0.8807, 0.4039, 0.9927], ["N", 0.1373, 0.1914, 0.5881], ["Si", 0.6784, 0.6352, 0.9241], ["O", 0.6289, 0.3601, 0.8752], ["Si", 0.6248, 0.2773, 0.7395]]}, "structure_after_r2scan": {"lattice_angstrom": [[11.771, 0.0, 0.0], [0.0, 11.771, 0.0], [0.0, 0.0, 33.729]], "sites_fractional": [["Al", 0.0445, 0.9848, 0.4451], ["In", 0.2276, 0.2571, 0.4228], ["Al", 0.9063, 0.6233, 0.4638], ["In", 0.2546, 0.7106, 0.4197], ["Al", 0.4623, 0.0156, 0.4394], ["In", 0.7117, 0.1674, 0.4338], ["Al", 0.5014, 0.4726, 0.4451], ["In", 0.7627, 0.8207, 0.4371], ["As", 0.0826, 0.3931, 0.3955], ["As", 0.3801, 0.1343, 0.3864], ["As", 0.1199, 0.8628, 0.3898], ["As", 0.4048, 0.587, 0.3886], ["As", 0.6177, 0.3523, 0.3991], ["As", 0.8952, 0.1052, 0.3958], ["As", 0.5867, 0.8813, 0.3953], ["As", 0.8702, 0.6575, 0.3943], ["Al", 0.9949, 0.2486, 0.351], ["In", 0.2494, 0.9982, 0.3473], ["Al", 0.9988, 0.7503, 0.3474], ["In", 0.2369, 0.4833, 0.3487], ["Al", 0.5025, 0.2529, 0.3476], ["In", 0.7458, 0.9954, 0.3499], ["Al", 0.4986, 0.7423, 0.3491], ["In", 0.7468, 0.4965, 0.354], ["As", 0.1142, 0.125, 0.3054], ["As", 0.3858, 0.375, 0.3054], ["As", 0.1142, 0.625, 0.3054], ["As", 0.3858, 0.875, 0.3054], ["As", 0.6142, 0.125, 0.3054], ["As", 0.8858, 0.375, 0.3054], ["As", 0.6142, 0.625, 0.3054], ["As", 0.8858, 0.875, 0.3054], ["Al", 0.0, 0.0, 0.2617], ["In", 0.25, 0.25, 0.2617], ["Al", 0.0, 0.5, 0.2617], ["In", 0.25, 0.75, 0.2617], ["Al", 0.5, 0.0, 0.2617], ["In", 0.75, 0.25, 0.2617], ["Al", 0.5, 0.5, 0.2617], ["In", 0.75, 0.75, 0.2617], ["As", 0.1142, 0.375, 0.2181], ["As", 0.3858, 0.125, 0.2181], ["As", 0.1142, 0.875, 0.2181], ["As", 0.3858, 0.625, 0.2181], ["As", 0.6142, 0.375, 0.2181], ["As", 0.8858, 0.125, 0.2181], ["As", 0.6142, 0.875, 0.2181], ["As", 0.8858, 0.625, 0.2181], ["Al", 0.0, 0.25, 0.1745], ["In", 0.25, 0.0, 0.1745], ["Al", 0.0, 0.75, 0.1745], ["In", 0.25, 0.5, 0.1745], ["Al", 0.5, 0.25, 0.1745], ["In", 0.75, 0.0, 0.1745], ["Al", 0.5, 0.75, 0.1745], ["In", 0.75, 0.5, 0.1745], ["As", 0.1142, 0.125, 0.1309], ["As", 0.3858, 0.375, 0.1309], ["As", 0.1142, 0.625, 0.1309], ["As", 0.3858, 0.875, 0.1309], ["As", 0.6142, 0.125, 0.1309], ["As", 0.8858, 0.375, 0.1309], ["As", 0.6142, 0.625, 0.1309], ["As", 0.8858, 0.875, 0.1309], ["Al", 0.9998, 0.0048, 0.0863], ["In", 0.2573, 0.2429, 0.0857], ["Al", 0.9963, 0.5044, 0.0872], ["In", 0.2521, 0.7469, 0.0865], ["Al", 0.4985, 0.0029, 0.0865], ["In", 0.752, 0.2499, 0.0876], ["Al", 0.4908, 0.5056, 0.088], ["In", 0.7523, 0.7512, 0.0895], ["As", 0.1185, 0.3817, 0.0473], ["As", 0.3988, 0.131, 0.0382], ["As", 0.1126, 0.8738, 0.0425], ["As", 0.3873, 0.6278, 0.0398], ["As", 0.6101, 0.382, 0.0475], ["As", 0.8881, 0.1332, 0.0418], ["As", 0.6157, 0.8717, 0.0481], ["As", 0.8902, 0.6392, 0.0416], ["Al", 0.9842, 0.288, 0.0044], ["In", 0.2819, 0.9621, 0.0049], ["Al", 0.9779, 0.7863, 0.9951], ["In", 0.257, 0.4851, 0.999], ["Al", 0.5039, 0.2931, 0.9937], ["In", 0.7581, 0.9861, 0.0053], ["Al", 0.5132, 0.7576, 0.9983], ["In", 0.7034, 0.5527, 0.0123], ["N", 0.8415, 0.751, 0.8249], ["Si", 0.4053, 0.9298, 0.9372], ["N", 0.9394, 0.3269, 0.7308], ["Si", 0.9591, 0.7498, 0.5861], ["O", 0.1814, 0.3158, 0.6497], ["N", 0.8043, 0.4759, 0.7565], ["N", 0.656, 0.6195, 0.6301], ["Si", 0.0168, 0.8225, 0.4984], ["N", 0.0345, 0.0747, 0.7433], ["Si", 0.9428, 0.4109, 0.5725], ["O", 0.9404, 0.0627, 0.6058], ["Si", 0.8313, 0.4193, 0.9522], ["N", 0.7742, 0.7642, 0.7537], ["N", 0.8724, 0.9009, 0.8867], ["N", 0.312, 0.4556, 0.6955], ["Si", 0.0994, 0.5723, 0.7959], ["O", 0.0444, 0.6464, 0.5763], ["N", 0.8641, 0.8765, 0.9768], ["N", 0.4114, 0.4253, 0.4883], ["N", 0.9896, 0.8067, 0.6309], ["O", 0.7266, 0.3257, 0.6216], ["Si", 0.0808, 0.5997, 0.532], ["N", 0.3083, 0.2193, 0.4775], ["N", 0.4578, 0.7201, 0.8273], ["N", 0.1964, 0.6651, 0.8148], ["Si", 0.9406, 0.2444, 0.9123], ["N", 0.002, 0.1817, 0.6688], ["N", 0.291, 0.0613, 0.8675], ["N", 0.5881, 0.0613, 0.465], ["Si", 0.6562, 0.7731, 0.6407], ["Si", 0.6975, 0.7492, 0.7111], ["N", 0.3884, 0.258, 0.6836], ["Si", 0.2645, 0.5605, 0.7281], ["O", 0.4121, 0.385, 0.8968], ["Si", 0.046, 0.0676, 0.5732], ["Si", 0.7785, 0.8008, 0.8685], ["N", 0.3519, 0.2793, 0.5563], ["Si", 0.4582, 0.3354, 0.5864], ["N", 0.1281, 0.8958, 0.4833], ["Si", 0.046, 0.6727, 0.7214], ["Si", 0.0316, 0.2134, 0.7187], ["O", 0.1237, 0.3001, 0.8051], ["O", 0.9383, 0.278, 0.4803], ["O", 0.6432, 0.0322, 0.9639], ["Si", 0.8963, 0.0894, 0.65], ["O", 0.8725, 0.9508, 0.7752], ["Si", 0.815, 0.7828, 0.5344], ["N", 0.5907, 0.8243, 0.6853], ["Si", 0.667, 0.3466, 0.9185], ["N", 0.5013, 0.9901, 0.8332], ["Si", 0.3987, 0.2907, 0.506], ["N", 0.0381, 0.3125, 0.882], ["N", 0.7898, 0.4568, 0.6766], ["O", 0.8413, 0.4987, 0.598], ["Si", 0.8935, 0.4721, 0.7134], ["N", 0.5909, 0.6161, 0.8847], ["Si", 0.7414, 0.702, 0.7961], ["O", 0.6928, 0.5606, 0.5475], ["N", 0.748, 0.9119, 0.5337], ["Si", 0.4826, 0.1413, 0.687], ["N", 0.4393, 0.0767, 0.9348], ["Si", 0.0225, 0.3481, 0.8339], ["Si", 0.305, 0.1086, 0.9162], ["Si", 0.9979, 0.0028, 0.7871], ["Si", 0.6585, 0.221, 0.6423], ["N", 0.6438, 0.6025, 0.7993], ["N", 0.7809, 0.7226, 0.912], ["O", 0.9109, 0.1168, 0.9002], ["N", 0.3354, 0.9823, 0.469], ["N", 0.3137, 0.7364, 0.4763], ["N", 0.9539, 0.8326, 0.5437], ["Si", 0.5422, 0.6009, 0.84], ["N", 0.5874, 0.5458, 0.4829], ["O", 0.6119, 0.6739, 0.9687], ["Si", 0.9128, 0.4001, 0.5023], ["N", 0.5663, 0.4159, 0.7537], ["Si", 0.4049, 0.2283, 0.7865], ["Si", 0.3946, 0.09, 0.8352], ["N", 0.053, 0.8674, 0.7907], ["O", 0.4697, 0.0288, 0.717], ["N", 0.3402, 0.3508, 0.7742], ["O", 0.2248, 0.7811, 0.6355], ["N", 0.8151, 0.3171, 0.9185], ["Si", 0.485, 0.3576, 0.8581], ["Si", 0.0708, 0.2571, 0.631], ["O", 0.9997, 0.746, 0.9446], ["Si", 0.3198, 0.6961, 0.5247], ["Si", 0.4841, 0.9253, 0.6839], ["N", 0.8301, 0.4951, 0.4804], ["Si", 0.7171, 0.5722, 0.4995], ["N", 0.8184, 0.7148, 0.5794], ["N", 0.2023, 0.4411, 0.9373], ["N", 0.5017, 0.0361, 0.6482], ["O", 0.3986, 0.4085, 0.6215], ["N", 0.9684, 0.3563, 0.6186], ["Si", 0.2422, 0.8045, 0.6838], ["Si", 0.7851, 0.1937, 0.8118], ["O", 0.1362, 0.1045, 0.4519], ["Si", 0.4835, 0.0866, 0.6002], ["N", 0.1956, 0.6882, 0.7129], ["N", 0.9549, 0.0842, 0.5318], ["N", 0.6518, 0.6097, 0.7146], ["N", 0.5694, 0.0474, 0.5569], ["N", 0.3918, 0.3805, 0.978], ["Si", 0.8836, 0.8167, 0.9321], ["Si", 0.1202, 0.8738, 0.6314], ["O", 0.0103, 0.6572, 0.7705], ["O", 0.5219, 0.4289, 0.5586], ["N", 0.3432, 0.0633, 0.5895], ["N", 0.0235, 0.2623, 0.9531], ["N", 0.1647, 0.4931, 0.7596], ["Si", 0.6437, 0.931, 0.5665], ["N", 0.0168, 0.4664, 0.5334], ["O", 0.2173, 0.6059, 0.5344], ["N", 0.4011, 0.8604, 0.8915], ["Si", 0.8459, 0.3424, 0.7686], ["O", 0.5317, 0.2362, 0.5118], ["O", 0.174, 0.8596, 0.8588], ["N", 0.7106, 0.49, 0.9426], ["N", 0.2111, 0.0738, 0.5325], ["Si", 0.8812, 0.2052, 0.5188], ["N", 0.78, 0.7069, 0.4923], ["N", 0.4726, 0.4748, 0.8272], ["O", 0.294, 0.8303, 0.7907], ["Si", 0.8889, 0.0288, 0.8649], ["N", 0.9784, 0.8101, 0.7185], ["N", 0.6104, 0.2221, 0.6915], ["Si", 0.2604, 0.9613, 0.5642], ["N", 0.0287, 0.6749, 0.4917], ["Si", 0.4899, 0.5097, 0.5199], ["Si", 0.9041, 0.8309, 0.6715], ["N", 0.5948, 0.259, 0.9492], ["N", 0.73, 0.2474, 0.7697], ["N", 0.7615, 0.1295, 0.5048], ["Si", 0.9125, 0.8148, 0.7733], ["Si", 0.4258, 0.4004, 0.6683], ["O", 0.0265, 0.4862, 0.8245], ["O", 0.5101, 0.1999, 0.7578], ["N", 0.859, 0.3269, 0.5446], ["Si", 0.1947, 0.3528, 0.7681], ["O", 0.433, 0.6269, 0.5378], ["Si", 0.6053, 0.1192, 0.5104], ["O", 0.3709, 0.8453, 0.6896], ["N", 0.4153, 0.8573, 0.9785], ["O", 0.6265, 0.0994, 0.8908], ["Si", 0.2539, 0.3151, 0.6904], ["Si", 0.8464, 0.0012, 0.5107], ["N", 0.7644, 0.0732, 0.8364], ["Si", 0.4965, 0.846, 0.8526], ["Si", 0.0311, 0.9592, 0.7088], ["Si", 0.4371, 0.4621, 0.7778], ["N", 0.4513, 0.2311, 0.8353], ["N", 0.9109, 0.9752, 0.6798], ["N", 0.7816, 0.7647, 0.6691], ["Si", 0.1305, 0.3215, 0.9244], ["N", 0.9081, 0.9154, 0.4723], ["N", 0.9841, 0.5676, 0.6984], ["Si", 0.2704, 0.8683, 0.4891], ["N", 0.6168, 0.8458, 0.6018], ["N", 0.3016, 0.8406, 0.5404], ["O", 0.9867, 0.0606, 0.8309], ["Si", 0.3391, 0.6963, 0.7982], ["N", 0.6461, 0.8646, 0.8599], ["N", 0.1314, 0.9517, 0.5893], ["Si", 0.5788, 0.1175, 0.936], ["N", 0.375, 0.5915, 0.7623], ["N", 0.8913, 0.2933, 0.8152], ["O", 0.7628, 0.1262, 0.6437], ["N", 0.5371, 0.2236, 0.6093], ["Si", 0.8355, 0.3983, 0.6348], ["N", 0.2545, 0.9739, 0.9337], ["N", 0.2529, 0.2375, 0.924], ["Si", 0.6608, 0.5331, 0.6718], ["Si", 0.2591, 0.1724, 0.5681], ["Si", 0.3281, 0.3641, 0.9342], ["Si", 0.7403, 0.5999, 0.5896], ["Si", 0.6339, 0.012, 0.8539], ["Si", 0.665, 0.5238, 0.756], ["Si", 0.2459, 0.0921, 0.4831], ["N", 0.1465, 0.9209, 0.6806], ["Si", 0.2671, 0.9246, 0.8846], ["O", 0.3339, 0.1117, 0.7911], ["Si", 0.1687, 0.8105, 0.8134], ["O", 0.5537, 0.4466, 0.6717], ["N", 0.1663, 0.2703, 0.7269], ["O", 0.8819, 0.4023, 0.9947], ["N", 0.121, 0.1906, 0.5888], ["Si", 0.6687, 0.6334, 0.9241], ["O", 0.62, 0.3535, 0.8736], ["Si", 0.6101, 0.2766, 0.74]]}, "definitions": "The barrier for holes is the channel's valence edge less the insulator's, and that for electrons is the insulator's conduction edge less the channel's. By our own rule, the glass's valence edge passes over one filled level for every 20 anions, which in oxides usually puts it 0.2 to 0.7 eV under the highest, and with nitrogen can put it further. Its conduction edge passes over up to as many empty levels that are spread over fewer than ten atoms.", "run_times": ["r²SCAN and HSE06 on the channel's crystal in our DFT code (8 atoms): 322 s on 16 vCPUs (Intel Xeon).", "melt, quench and vibrations of the glass with PET-MAD, 6 runs (129 atoms): 2,822 to 3,154 s each on 4 vCPUs (AMD EPYC).", "r²SCAN relaxation of the glass in our DFT code, 5 runs (129 atoms): 83 to 142 s each on 16 vCPUs (AMD EPYC, Intel Xeon).", "levels of the glass in our DFT code, once with HSE06 and twice with dielectric-dependent PBE0, 5 runs (129 atoms): 141 to 441 s each on 16 vCPUs (AMD EPYC, Intel Xeon).", "r²SCAN relaxation of the glass in our DFT code, with no result: 363 s on 16 vCPUs (Intel Xeon).", "melt and quench of the insulator on the channel with PET-MAD, 10 runs (278 atoms): 518 to 1,858 s each on 16 vCPUs (AMD EPYC, Intel Xeon).", "r²SCAN relaxation of the stack in our DFT code, 10 runs (278 atoms): 185 to 518 s each on 16 vCPUs (AMD EPYC, Intel Xeon)."]}